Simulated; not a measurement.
{"formula": "YZr2InN", "space_group": "P4/mmm", "property": "electric field gradients and quadrupole couplings", "method": {"name": "r²SCAN", "program": "dft", "known_error": "In our tests on 74 crystals, 83 quadrupole couplings of various elements lay typically 10% from the measured ones, and within 25% four times in five, though small ones can be far off."}, "notes": ["The gradients are for atoms at rest. Vzz is the tensor's principal value of largest size. A coupling is the size of eQVzz/h, for the isotope's tabulated quadrupole moment Q (Stone, IAEA, INDC(NDS)-0833, 2021).", "Spin–orbit coupling is left out, which can move the gradients at and beside In. In our tests it moved some heavy elements' by next to nothing, and Bi's in Bi₂Se₃ by over half."], "caution": "Some of these results are doubtful; see the notes after them.", "values": {"sites": {"Y": {"Vzz_1e21_V_per_m2": -9.6, "asymmetry": 0.0}, "Zr": {"Vzz_1e21_V_per_m2": -18.2, "asymmetry": 0.33, "isotope": "91Zr", "quadrupole_coupling_size_MHz": 77.4, "highest_NQR_line_MHz": 22.7}, "In": {"Vzz_1e21_V_per_m2": 2.19, "asymmetry": 0.0, "Vzz_axis": "along c", "isotope": "115In", "quadrupole_coupling_size_MHz": 40.9, "highest_NQR_line_MHz": 6.82}, "N": {"Vzz_1e21_V_per_m2": 1.21, "asymmetry": 0.0, "isotope": "14N", "quadrupole_coupling_size_MHz": 0.6, "highest_NQR_line_MHz": 0.45}}}, "structure": {"cell": {"a": 4.508, "c": 4.803}, "sites": [["Y", "1a", 0, 0, 0], ["Zr", "2e", 0, 0.5, 0.5], ["In", "1c", 0.5, 0.5, 0], ["N", "1b", 0, 0, 0.5]], "relaxed_in": "r²SCAN", "starting_structure": "a calculated one from the Alexandria database"}, "ground_state": {"method": "r²SCAN", "program": "dft", "energy_above_hull_meV_per_atom": 99, "magnetic_order": "none"}, "notes_on_the_results": {"notes": ["By Löwdin's projections, In's p orbital along the axis of Vzz holds 0.87 electrons, and the two across it 0.88 each on average. These counts move charge from anions to cations, so they compare only between sites with like neighbours, and to about 0.03 electron. In our tests an imbalance of under 0.2 electron followed the gradient poorly.", "At Y, Zr and N, a coarser mesh of k-points may change the gradient by up to a quarter, or by 0.04 × 10²¹ V/m² where it is small."]}, "run_times": {"this_property": ["r²SCAN single point with electric field gradients, 2 runs (5 atoms): 19 s (1,764 k-points) and 32 s (3,888 k-points) on 4 vCPUs (Intel Xeon).", "r²SCAN single point (5 atoms, 896 k-points): 10 s on 4 vCPUs (AMD EPYC).", "Together these used 4.1 vCPU-minutes."]}}